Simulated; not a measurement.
{"formula": "PbTeO3", "space_group": "P4_1", "property": "point defect", "of": {"defect": "Bi on Pb's site"}, "method": {"name": "r²SCAN supercell at one k-point, searched from several starting structures in PBEsol, corrected for its size, and set against HSE06's band edges", "program": "VASP 6.6.1, with our DFT code for the band edges and the permittivity, and pydefect 0.10.1 for the correction"}, "notes": ["Charges from +1 to −1 were calculated, in a supercell of 80 atoms whose images lie 10.7 Å apart. There, at one mean-value k-point, away from Γ, VASP relaxed eleven defect structures with PBEsol, and then, with r²SCAN, the best at each charge that the defect held. A relaxation stops, often at its first step in the second functional, once it is predicted to gain under 4 meV more in the first or 8 meV in the second, and that gain is counted. One that runs out of steps may have up to 50 meV left. The size correction (after Kumagai and Oba) uses a static permittivity of 22 to 28 by axis.", "The band edges are HSE06's, by our DFT code, 3.8 eV apart. Aligned by the mean electrostatic potential, HSE06's valence-band top lies 0.46 eV below r²SCAN's, and its conduction-band bottom 0.20 eV above r²SCAN's, whose gap is 3.16 eV with the supercell's settings. These values leave out spin–orbit coupling, which narrows the ground state's gap by 0.19 eV. Unless it is said below, a deep level stays put while those edges move, so its depth changes by that edge's shift.", "Only the nearest neighbours are listed, so longer bonds may be left out.", "The remaining notes are on the crystal's structure and ground state.", "The gap in r²SCAN is typically 20 to 30% too narrow, by our tests.", "With spin–orbit coupling a gap in r²SCAN is usually too narrow, so it needn't be nearer the real one than the gap without."], "caution": "Some of these results are doubtful; see the notes after them.", "structure": {"cell": {"a": 5.363, "c": 11.998}, "sites": [["Pb", "4a", 0.2442, 0.2441, 0], ["Te", "4a", 0.2497, 0.2562, 0.4913], ["O", "4a", 0.018, 0.6143, 0.3387], ["O", "4a", 0.0634, 0.8801, 0.9521], ["O", "4a", 0.1215, 0.4773, 0.5976]], "relaxed_in": "r²SCAN", "starting_structure": "a calculated one from the Materials Project"}, "values": {"stable_charges": null, "transition_levels": null, "formation_energy_with_fermi_level_at_valence_band_top_eV": null, "formation_energy_with_fermi_level_in_mid_gap_eV": null}, "ground_state": {"method": "r²SCAN", "program": "our DFT code", "energy_above_hull_meV_per_atom": 0, "magnetic_order": "none"}, "notes_on_the_results": {"notes": ["The defect's levels aren't settled, since at a charge of −1 the whole cell rearranged. Started from the same rearrangement, the perfect supercell gains nothing that matters in PBEsol, so the rearrangement is the defect's own, and reaches too far for this cell.", "The study goes on without counting those runs of the defect, so none of the numbers below is settled. As the Fermi level rises through the gap, the defect's charge goes from +1 to 0, then −1. (+1/0) lies 2.96 eV above the valence-band top and 0.86 eV below the conduction-band bottom: its electron traps itself on and around one Te (one with 3 O neighbours). That comes from the closed shell's own orbital, counted from the band edge, which avoids the self-interaction that spreads such a carrier. This level moves with that edge, so HSE06's shift is no part of its depth. (0/−1) isn't settled: it comes out 3.29 eV above the valence-band top and 0.53 eV below the conduction-band bottom, but would move towards the trapped electron's level by as much as that one is too deep. The crossing (+1/−1) doesn't depend on that, and lies 3.12 eV above the valence-band top. A missing state could only deepen the donor level.", "At a charge of +1, it has 6 O at 2.12 to 2.58 Å, where Pb had 6 O at 2.25 to 2.73 Å. At a charge of −1, it has 6 O at 2.28 to 2.74 Å, where Pb had 6 O at 2.25 to 2.73 Å, and one O atom has moved 0.8 Å off its site. At a charge of 0 the defect has the trapped electron. 41% of its orbital is on one Te, with 40% in all on three O nearby. The Te's 3 bonds to O, of 1.86 to 1.93 Å, lengthen by between 0.03 and 0.46 Å. At one O, the angle between its two bonds closes from 131° to 114°.", "Formation energy, not settled: 0.10 eV with the Fermi level in mid-gap (−1.81 eV at the valence-band top and 0.61 eV at the conduction-band bottom), under the conditions of growth that favour the defect most, with chemical potentials, counted from the elements at 0 K, of −0.85 eV for Bi and −1.01 eV for Pb, in equilibrium with solid Pb₂Te₃O₈ from the Materials Project, solid PbTe from the Materials Project and solid Bi₂O₂(TeO₃) from the Materials Project. Where the energy is below zero, the defect would form until it had moved the Fermi level.", "At a charge of 0 the defect can capture a hole from the valence-band top, which frees 2.96 eV. Its luminescence isn't settled, since its levels aren't, so these numbers are only for information. The atoms then move, by 5.0 amu^½ Å in mass-weighted distance, and give 1.49 eV to phonons, so the emission peaks at 1.47 eV. Of that relaxation, 0.24 eV is the correction for the cell's size, mostly for the ions' polarisation beyond it. The motion and its forces are only those within the cell. By the forces that set off that motion, the phonons' mean energy is 40 meV, and so the Huang–Rhys factor is 37. That makes the band 0.57 eV wide at half its height in the cold, and 0.71 eV at 300 K. The two states' parabolas cross 0.36 eV up, which is the classical barrier to capture without light. Any error in HSE06's gap passes into these energies.", "At a charge of −1 at least one starting structure didn't settle, or rearranged the whole cell, and is left out. Spin–orbit coupling is left out, and could move a level in the 6p shell of Bi by half an eV or more, though hardly one in its 6s shell.", "These further numbers aren't settled. Another state at a charge of −1 isn't counted, since the whole cell rearranged. If it is counted, then by r²SCAN's own states, at +1, 0 and −1, without the trapped one, (+1/−1) lies 0.73 eV below the conduction-band bottom."], "on_the_method": {"known_error": "Twenty donors' levels were 0.15 eV from measured ones on average, but the seven deeper than 0.1 eV were 0.4 off and the worst 1.4; formation energies were 0.5 eV off for Schottky and Frenkel pairs, nearly all in halides, and a like calculation of neutral oxygen vacancies was 0.8 eV off."}}, "run_times": {"this_property": ["Our DFT code, r²SCAN single point (20 atoms, 36 k-points): 16 s on 4 vCPUs (Intel Xeon 6975P-C).", "Our DFT code, HSE06 single point with band energies (20 atoms, 16 k-points, bands at 3 k-points): 86 s on 16 vCPUs (Intel Xeon).", "Our DFT code, r²SCAN single point with band energies (20 atoms, 64 k-points, bands at 4 k-points): 12 s on 4 vCPUs (AMD EPYC 9R45).", "Our DFT code, r²SCAN DFPT Γ-point phonons, permittivity and Born charges with their ground state (20 atoms, 36 k-points, further k-points of its own for the field's response): 4.5 min on 4 vCPUs (Intel Xeon Platinum 8375C).", "pydefect, finite-size charge corrections, 19 runs: 2 to 4 s each on 4 vCPUs, summing to 49 s.", "Its runs, timed or not, include those on the perfect crystal, and any on an element, but not those behind its hull of competing phases."]}}